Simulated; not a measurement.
{"formula": "Ca4BiAsO", "space_group": "I4mm", "property": "relaxed structure and formation energy", "method": {"name": "r²SCAN", "program": "our DFT code", "known_error": "On compounds other than oxides and halides in our tests, it missed measured formation enthalpies by 0.06 eV per atom and volumes by 1.6% on average. Its competing phases and elements may have used one too. Put on one zero, their energies agreed within 0.13 meV per atom in nine of ten, but about one magnetic run in fifty ended in another state."}, "notes": ["A learned potential took the relaxation's first steps, and DFT finished it. No distortion of lower symmetry was looked for, except any that an order of spins or orbitals brings, so the crystal may be unstable against one.", "The values with spin–orbit coupling rest on a further run, with no atom moved. All the others leave it out. In our tests on six compounds, our DFT code and VASP differed by 0.01 eV per atom on average in the coupling's effect on the formation energy.", "The hull is built from a list of measured and predicted phases of these elements, in the same method. Most of those were relaxed by a learned potential and then loosely by DFT, which in a few left the potential's cell as it was.", "Without spin–orbit coupling, which lowers free atoms of Tl, Pb, Bi and Po, the cohesive energy is too high.", "A label such as Ca1 counts that element's sites, in the structure's order.", "Our list of phases has no other structure of this formula, so none was compared.", "Without spin–orbit coupling, the gap in r²SCAN of a compound of Pb, Bi or Po can be far wider than the real one, as it is in PbTe and Bi₂Te₃.", "With spin–orbit coupling a gap in r²SCAN is usually too narrow, so it needn't be nearer the real one than the gap without."], "structure": {"cell": {"a": 4.613, "c": 16.346}, "sites": [["Ca", "2a", 0, 0, 0], ["Ca", "2a", 0, 0, 0.348], ["Ca", "4b", 0, 0.5, 0.1556], ["Bi", "2a", 0, 0, 0.8023], ["As", "2a", 0, 0, 0.5283], ["O", "2a", 0, 0, 0.142]], "relaxed_in": "r²SCAN", "before_relaxation": {"source": "a calculated one from the Open Quantum Materials Database", "space_group": "I4mm", "cell": {"a": 4.628, "c": 16.322}, "sites": [["Ca", "2a", 0, 0, 0], ["Ca", "2a", 0, 0, 0.3471], ["Ca", "4b", 0, 0.5, 0.1565], ["Bi", "2a", 0, 0, 0.8032], ["As", "2a", 0, 0, 0.528], ["O", "2a", 0, 0, 0.1438]]}}, "values": {"formation_energy_eV_per_atom": -1.841, "energy_above_hull_meV_per_atom": 2, "cohesive_energy_eV_per_atom": 4.17, "band_gap_eV": 1.45, "gap_is_direct": false, "least_direct_gap_eV": 1.63, "density_g_per_cm3": 4.39, "volume_Å3_per_atom": 24.84, "magnetic_order": "none", "formation_energy_with_spin_orbit_eV_per_atom": -1.829, "band_gap_with_spin_orbit_eV": 1.05, "least_direct_gap_with_spin_orbit_eV": 1.19, "dimensions_of_bonding": 3, "is_polar": true, "nearest_neighbours_Å": {"Ca–O": 2.32, "Ca–As": 2.95, "Ca–Bi": 3.23}, "neighbours": {"Ca1": "1 O at 2.32 Å, 1 Bi at 3.23 Å and 4 As at 3.29 Å", "Ca2": "1 As at 2.95 Å and 4 Bi at 3.35 Å", "Ca3": "2 O at 2.32 Å (169° apart), 2 As at 3.11 Å, 4 Ca at 3.26 Å and 2 Bi at 3.33 Å", "Bi": "9 Ca (1 at 3.23, 4 at 3.33 and 4 at 3.35 Å)", "As": "9 Ca (1 at 2.95, 4 at 3.11 and 4 at 3.29 Å)", "O": "5 Ca at 2.32 Å [OCa₅ square pyramid]"}, "lowest_mixture_of_other_formulas": [{"formula": "Ca4As2O", "space_group": "I4/mmm", "share_of_atoms": 0.5, "formation_energy_eV_per_atom": -1.953, "structure_is_from": "the Materials Project"}, {"formula": "Ca4Bi2O", "space_group": "I4/mmm", "share_of_atoms": 0.5, "formation_energy_eV_per_atom": -1.733, "structure_is_from": "the Materials Project"}], "energy_above_that_mixture_meV_per_atom": 2}, "notes_on_the_results": {"notes": ["Through its 4 As and 1 O, Ca1 shares faces with 4 Ca, edges with 4 Ca, and corners with 16 Ca (Ca–As–Ca 82 to 164°). Through its 1 As, Ca2 shares corners with 8 Ca (Ca–As–Ca 82 to 132°). Through its 2 As and 2 O, Ca3 shares faces with 2 Ca, edges with 4 Ca, and corners with 10 Ca (Ca–As/O–Ca 96 to 169°). That count leaves out Bi.", "The formation energy is relative to fcc Ca, rhombohedral Bi, black As (not its usual form) and O₂ molecules.", "No moments survive from a start with parallel spins.", "The band gap is indirect, from Γ to the zone-boundary point k = (0, 0, 1). The least direct gap lies at the zone-boundary point k = (0, 0, 1). Here k is in the reciprocal axes of the conventional cell."]}, "run_times": {"relaxation_and_ground_state": ["The learned potential PET-MAD, first guess at the structure, which DFT may not use (7 atoms): 20 s on 4 vCPUs (AMD EPYC).", "Our DFT code, r²SCAN single point, 3 runs (7 atoms): from 7 s (36 k-points) to 13 s (75 k-points, spin-polarised) on 4 vCPUs (AMD EPYC), summing to 32 s.", "Our DFT code, r²SCAN relaxation (7 atoms, 75 k-points, 5 steps): 14 s on 4 vCPUs (AMD EPYC).", "Our DFT code, r²SCAN single point with band energies, 4 runs (7 atoms, 75 k-points): from 9 s (bands at 6 k-points) to 19 s (bands at 55 k-points) on 4 vCPUs (AMD EPYC), summing to 49 s.", "Our DFT code, r²SCAN+SOC single point with band energies (7 atoms, 36 k-points, bands at 8 k-points): 16 s on 4 vCPUs (AMD EPYC).", "Our DFT code, r²SCAN+SOC single point with band energies (7 atoms, 36 k-points, with a search for the band edges over many further k-points): 12 s on 16 vCPUs (AMD EPYC).", "Together these used 12 vCPU-minutes."]}}